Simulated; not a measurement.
{"formula": "CaAu2O4", "space_group": "I4_1/a", "property": "point defect", "of": {"defect": "F on O's site"}, "method": {"name": "HSE06 supercell at one k-point, with the atoms held where r²SCAN left them after a search in PBEsol, and corrected for its size", "program": "VASP 6.6.1, with our DFT code for the band gap and the permittivities, and pydefect 0.10.1 for the correction", "known_error": "Twenty donors' levels were 0.13 eV from measured ones on average, but the eight deeper than 0.1 eV were 0.3 off and the worst 1.2."}, "notes": ["Charges from +1 to −3 were calculated, in a supercell of 70 atoms whose images lie 10.1 Å apart. There, at one mean-value k-point, away from Γ, VASP relaxed 17 defect structures with PBEsol, and then, with r²SCAN, the best at each charge that the defect held. A relaxation stops, often at its first step in the second functional, once it is predicted to gain under 4 meV more in the first or 8 meV in the second, and that gain is counted. One that runs out of steps may have up to 50 meV left. The size correction (after Kumagai and Oba) uses a static permittivity of 9.5 to 11.8 by axis.", "The study in r²SCAN has these doubts. A charge more negative than −1 would be unusual for this defect, and isn't counted. Its last electrons may be trapped on the host's atoms beside it. Whether a charge more negative than −1 is stable isn't known, since that turns on an energy that this method can't give. The hybrid ran only on its structures, so a level beside a charge of −2 isn't settled here either.", "Only the nearest neighbours are listed, so longer bonds may be left out.", "The remaining notes are on the crystal's structure and ground state.", "The measured crystal that matches it was made under high pressure, and may be only metastable at normal pressure.", "In our tests on compounds of Rh, Ir, Pd, Pt or Au with oxygen or a halogen, the gap in r²SCAN was typically 30 to 50% narrower than HSE06's, which may itself be too wide.", "With spin–orbit coupling a gap in r²SCAN is usually too narrow, so it needn't be nearer the real one than the gap without."], "caution": "Some of these results are doubtful; see the notes after them.", "structure": {"origin_choice": 2, "cell": {"a": 6.012, "c": 10.07}, "sites": [["Ca", "4a", 0, 0.25, 0.125], ["Au", "8d", 0, 0, 0.5], ["O", "16f", 0.1564, 0.0445, 0.3256]], "relaxed_in": "r²SCAN", "starting_structure": "a measured one from the Crystallography Open Database"}, "values": {"host_band_gap_eV": 3.35, "stable_charges": [1, 0, -1], "further_charges_may_be_stable": true, "transition_levels": [{"charges": "+1/0", "above_valence_band_eV": 2.04, "below_conduction_band_eV": 1.31}, {"charges": "0/-1", "above_valence_band_eV": 2.9, "below_conduction_band_eV": 0.45}]}, "ground_state": {"method": "r²SCAN", "program": "our DFT code", "energy_above_hull_meV_per_atom": 0, "magnetic_order": "none"}, "notes_on_the_results": {"notes": ["VASP then ran HSE06 on four of the defect's structures and on the perfect cell, with the atoms held. Those are the states that were stable in r²SCAN or might become so, and the hybrid hasn't tested any other charge. The valence-band top is the perfect cell's highest level, moved by r²SCAN's step from its k-point to the true top, and the gap of 3.4 eV is HSE06's by our DFT code. These values leave out spin–orbit coupling, which narrows the ground state's gap by 0.15 eV.", "As the Fermi level rises through the gap, the defect's charge seems to go from +1 to 0, then −1, then −2. (+1/0) lies 2.04 eV above the valence-band top and 1.31 eV below the conduction-band bottom. (0/−1) lies 2.90 eV above the valence-band top and 0.45 eV below the conduction-band bottom. (−1/−2) isn't settled, and came out 2.98 eV above the valence-band top and 0.37 eV below the conduction-band bottom.", "Counting from the valence-band top, the study from r²SCAN's energies, in the same gap, has (+1/0) at 2.04 eV; (0/−1) at 2.67 eV; (−1/−2) at 3.12 eV. Not all of that study's levels are settled.", "At a charge of +1, it has 2 Au at 2.11 Å and 2 Ca at 2.54 to 2.65 Å, where O had 2 Au at 2.01 Å and 2 Ca at 2.46 to 2.55 Å. At a charge of 0, with one unpaired electron and 79% of the atoms' spin on one Au and one O, it has 2 Au at 2.08 to 2.44 Å and 2 Ca at 2.43 Å, where O had 2 Au at 2.01 Å and 2 Ca at 2.46 to 2.55 Å, and lies 0.4 Å off the site. At a charge of −1, it has 2 Ca at 2.18 Å, 1 Au at 2.46 Å and 2 O at 2.49 to 2.60 Å, where O had 2 Au at 2.01 Å and 2 Ca at 2.46 to 2.55 Å (of which 1 Au is now 2.67 Å away), and lies 0.9 Å off the site. At a charge of −2, with one unpaired electron and 57% of the atoms' spin on one Au and one O, it has 2 Ca at 2.18 Å, 2 O at 2.47 to 2.59 Å and 1 Au at 2.48 Å, where O had 2 Au at 2.01 Å and 2 Ca at 2.46 to 2.55 Å (of which 1 Au is now 2.69 Å away), and lies 0.9 Å off the site.", "HSE06 often makes so wide a gap too narrow, by a few tenths of an eV or, in the widest, by over 2 eV, so levels may lie further from one edge or both than is given, and one just inside the true gap may be missed."]}, "run_times": {"this_property": ["Our DFT code, r²SCAN single point (14 atoms, 4×4×4 k-mesh): 8 s on 4 vCPUs (AMD EPYC).", "Our DFT code, HSE06 single point with band energies (14 atoms, 4×4×4 k-mesh, bands at 1 k-point): 33 s on 16 vCPUs (AMD EPYC).", "Our DFT code, r²SCAN single point with band energies (14 atoms, 5×5×5 k-mesh, bands at 4 k-points): 9 s on 4 vCPUs (AMD EPYC).", "Our DFT code, r²SCAN DFPT Γ-point phonons, permittivity and Born charges with their ground state (14 atoms, 75 k-points, further k-points of its own for the field's response): 26 s on 16 vCPUs (AMD EPYC).", "pydefect, finite-size charge corrections, 21 runs: 2 to 3 s each on 4 vCPUs, summing to 44 s.", "Its runs, timed or not, include those on the perfect crystal, and the semilocal search for the defect's structures."]}}